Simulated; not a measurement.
{"property": "segregation of a dopant, solute or vacancy to a planar fault", "host": "Zr", "host_structure": "hcp", "fault": "I2 stacking fault on (0 0 0 1)", "guest": "Si on a site of Zr", "series": ["Guests on sites of Zr at the I2 stacking fault on (0 0 0 1) in hcp Zr"], "definition": "A segregation energy is that of the cell with the guest at a site, less that with it at the reference, 11.6 Å from the fault's middle. A negative one means that the fault binds the guest.", "method": "r²SCAN, with plane waves and PAW, in a fixed periodic cell of 120 sites, in which the faults lie 26 Å apart and the guest 11.2 Å from its images. The learned potential PET-MAD, which knows no charge, relaxed 12 starts, with the guest or its neighbours pushed off each site. r²SCAN relaxed every atom, from each ideal site, keeping each start's symmetry. The plane waves faded out smoothly about a cutoff of 300 eV, with Gaussian smearing of 0.2 eV, and energies are taken to zero width. It was relaxed on 3×3×1 k-points, and its energy is on 6×6×2. The DFT code's search for lower electronic states ran on each final structure, on the coarser mesh, and included magnetic ones. PBEsol and RPBE repeated the main sites as single points on r²SCAN's structures, at 300 and 300 eV. The structures were scaled by 0.986 for PBEsol and 1.007 for RPBE, which brings the pure host to that functional's own volume. There is no spin–orbit coupling, and no vibration or temperature. Neighbours are listed out to 3.89 Å, or to 1.22 times the nearest one's distance if that is more.", "known_errors": "No segregation energy has been checked directly. The changes that they imply in an intrinsic fault's energy missed their check against four measured alloys of Cu and Ag, with 5 to 10% of solute: all fell, as measured, but the median error was 75% (8 mJ/m²), and the three of Cu fell too far. Wider or longer cells, or denser k-meshes, moved the energies of ten substitutional solutes in nonmagnetic elemental metals by 0.005 eV (5%) on average, and at most by 0.02. Larger cells weren't tried in compounds. A search with three times the starts and no symmetry changed one of 13 cases drawn at random, none of them an interstitial, by over 0.01 eV. That was Ni in TiN, by 0.06, which can leave its site in several directions. A metal's expansion is an estimate, corrected by the finer mesh's stress and a guessed stiffness, and can differ by 0.05 Å from its relaxed structure's.", "segregation_energy_on_the_site_nearest_the_fault's_middle_eV": {"r2SCAN": -0.395, "PBEsol": -0.33, "RPBE": -0.342}, "agreement": "The methods agree on the sign. They span 0.065, or 18% of their mean size.", "sites": [{"height_ang": -1.29, "segregation_energy_eV": {"r2SCAN": -0.395, "PBEsol": -0.33, "RPBE": -0.342}, "r2SCAN": {"without_the_guest": {"stacking": "cubic", "neighbours_ang": "6 Zr at 3.195, 6 Zr at 3.245"}, "neighbours_ang": "2 Zr at 3.061, 4 Zr at 3.068, 4 Zr at 3.112, 2 Zr at 3.118", "move_off_the_site_ang": 0.02, "segregation_on_the_coarser_mesh_eV": -0.476}}, {"height_ang": -3.88, "segregation_energy_eV": {"r2SCAN": -0.17, "PBEsol": -0.12, "RPBE": -0.133}, "r2SCAN": {"without_the_guest": {"stacking": "hexagonal", "neighbours_ang": "6 Zr at 3.195, 6 Zr at 3.245"}, "neighbours_ang": "5 Zr at 3.061, 1 Zr at 3.067, 6 Zr at 3.159", "move_off_the_site_ang": 0.01, "segregation_on_the_coarser_mesh_eV": -0.227}}, {"height_ang": -9.04, "segregation_energy_eV": {"r2SCAN": 0.005}, "r2SCAN": {"without_the_guest": {"stacking": "hexagonal", "neighbours_ang": "6 Zr at 3.185, 6 Zr at 3.245"}, "neighbours_ang": "5 Zr at 3.053, 1 Zr at 3.058, 6 Zr at 3.144", "move_off_the_site_ang": 0.01, "segregation_on_the_coarser_mesh_eV": -0.008}}, {"height_ang": -11.62, "role": "the reference", "stands_at_eV": 0.0, "r2SCAN": {"without_the_guest": {"stacking": "hexagonal", "neighbours_ang": "6 Zr at 3.187, 6 Zr at 3.245"}, "neighbours_ang": "6 Zr at 3.059, 6 Zr at 3.144", "move_off_the_site_ang": 0.0}}], "change_in_the_fault's_energy_for_each_percent_of_those_sites_mJ_per_m2": {"about": "It's an estimate for dilute guests spread at random, with no segregation. One part sums the energies on the 4 atomic planes of Zr nearest the fault, and is uncertain by about 0.4, from the reference alone. The other is from the clean fault's energies in the DFT code under biaxial strains of ±2%, as each per cent changes the lattice by −0.203%, taken as alike along all axes.", "r2SCAN": -21.5, "its_parts": {"from_the_sites": -19.9, "from_the_lattice": -1.7}}, "relaxation_volume_at_the_reference_from_the_cell's_pressure_r2SCAN_ang3": -14.3, "clean_fault_r2SCAN": {"energy_mJ_per_m2": 286, "expansion_along_the_normal_ang": 0.04, "volume_for_each_site_ang3": 23.54}, "perfect_crystal_r2SCAN": {"space_group": "P6_3/mmc (194)", "unstrained_cell_to_which_the_indices_refer": {"a_ang": 3.245, "b_ang": 3.245, "c_ang": 5.155, "alpha": 90.0, "beta": 90.0, "gamma": 120.0}, "bulk_modulus_at_fixed_shape_and_sites_GPa": 95}, "structures_r2SCAN": {"about": "The atoms are those nearest the guest, in Å from it, with z along the fault's normal.", "cell_ang": [[9.734, -5.62, 0.0], [0.0, 11.24, 0.0], [-1.622, -0.937, 25.819]], "at_a_height_of_-1.29_ang": ["Si 0.000 0.000 0.000", "Zr 0.006 -1.799 2.476", "Zr -1.555 0.905 2.476", "Zr 1.537 -0.890 -2.500", "Zr -0.003 1.776 -2.500", "Zr 1.568 0.905 2.478", "Zr -1.542 -0.890 -2.501", "Zr 1.556 2.693 -0.020", "Zr 3.110 0.001 -0.020", "Zr -1.556 -2.697 -0.018", "Zr -3.114 0.001 -0.018", "Zr 1.554 -2.704 -0.019", "Zr -1.564 2.698 -0.019", "Zr -3.279 -1.893 2.590", "Zr 3.293 -1.892 2.589", "Zr 0.008 3.798 2.589", "Zr 3.282 1.895 -2.621", "Zr -0.002 -3.789 -2.623", "Zr -3.283 1.893 -2.623", "Zr 0.004 0.002 -5.135", "Zr -1.610 -0.930 5.135", "Zr 1.622 -0.931 5.133", "Zr 0.005 1.870 5.133", "Zr -1.621 -4.647 2.541", "Zr -4.835 0.920 2.541", "Zr 1.638 -4.648 2.543", "Zr -3.206 3.742 2.543", "Zr 4.831 -0.935 -2.587", "Zr 1.606 4.651 -2.587", "Zr 3.222 -3.721 -2.588"], "at_the_reference": ["Si 0.000 0.000 0.000", "Zr -1.540 -0.889 -2.488", "Zr 1.538 -0.889 -2.489", "Zr -0.001 1.776 -2.489", "Zr 1.538 -0.890 2.491", "Zr -0.002 1.777 2.491", "Zr -1.543 -0.891 2.489", "Zr 1.601 2.704 0.000", "Zr 3.143 0.034 0.000", "Zr 1.540 -2.741 0.001", "Zr -1.604 2.704 0.001", "Zr -1.543 -2.741 0.000", "Zr -3.145 0.034 0.000", "Zr 3.291 1.900 -2.588", "Zr -0.001 -3.801 -2.588", "Zr -3.292 1.899 -2.588", "Zr 3.291 1.900 2.593", "Zr -0.002 -3.802 2.592", "Zr -3.293 1.899 2.592", "Zr -0.002 -0.001 5.117", "Zr 0.002 0.001 -5.123", "Zr 3.204 -3.717 -2.552", "Zr 4.821 -0.918 -2.552", "Zr -1.617 4.634 -2.552", "Zr 1.615 4.634 -2.552", "Zr 3.205 -3.717 2.556", "Zr -1.617 4.634 2.556", "Zr -4.823 -0.920 2.555", "Zr -3.208 -3.717 2.555", "Zr -0.001 5.596 -0.001"]}, "run_times": ["r²SCAN relaxation of the perfect crystal, in the DFT code (2 atoms): 15 s on 8 vCPUs (AMD EPYC).", "r²SCAN relaxation of a fault, with single points of it and of the perfect crystal, in the DFT code (10 atoms): 122 s on 16 vCPUs (AMD EPYC).", "a search of a guest's sites and forms on the learned potential PET-MAD (120 atoms): 28 s on 16 vCPUs (AMD EPYC).", "r²SCAN runs of the wide cell without a guest, in the DFT code, 2 runs (120 atoms): 74 to 317 s each on 16 vCPUs (AMD EPYC, AMD EPYC 9755).", "r²SCAN relaxation and single point of a guest at one site, in the DFT code, 4 runs (120 atoms): 621 to 2,217 s each on 16 vCPUs (AMD EPYC, Intel Xeon, Intel Xeon 6975P-C).", "PBEsol search for the perfect crystal's volume, in the DFT code (2 atoms): 27 s on 8 vCPUs (Intel Xeon).", "PBEsol single points on r²SCAN's structures, in the DFT code, 3 runs (120 atoms): 790 to 1,186 s each on 16 vCPUs (Intel Xeon, Intel Xeon Platinum 8488C).", "RPBE search for the perfect crystal's volume, in the DFT code (2 atoms): 25 s on 8 vCPUs (Intel Xeon).", "RPBE single points on r²SCAN's structures, in the DFT code, 3 runs (120 atoms): 540 to 1,686 s each on 16 vCPUs (Intel Xeon, Intel Xeon 6975P-C)."]}